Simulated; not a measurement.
{"film": "amorphous In₂O₃", "defect": "an oxygen vacancy", "method": "Plane-wave PAW DFT in VASP 6.6.1, with the potentials In_d, Ga_d_GW, Zn, O and H, at 450 eV, in a periodic amorphous cell of about 72 metal atoms, made self-consistent at the one k-point (¼, ¼, ¼). Each run begins with a rough one in PBEsol, which in a charged cell gives a BRMIX warning, as it starts from neutral atoms. Every run is a single point at a structure that r²SCAN relaxed in our DFT code, in a cell that a learned potential had quenched. A defect's structure is a minimum from a search about one site. It needn't be the lowest there, nor its charge the stable one. The cell has one defect for about 100 O, and a uniform background cancels any charge. Its O are matched to the perfect film's by the least movement, which also names any vacant site, and a distance from the defect is from the nearest of that site and its H. r²SCAN and LAK are meta-GGAs, and HSE06 is a screened hybrid. A shift is a core electron's binding energy, as XPS sees it, less its element's mean in the perfect cell. An initial-state shift has no hole, and is that of the depth of r²SCAN's 1s level, for the metals too. A shift with the hole comes from the cost in total energy of taking an electron from one atom's O 1s, In 3d, Ga 2p or Zn 2p shell and out of the cell, while the valence electrons relax, without spin, and the atoms and the other core electrons are held. That cost less the 1s level's depth is set against its mean over eight O, or two atoms of that metal, drawn at random from the perfect cell, and the difference is added to the initial-state shift. A defect's cell is aligned with the perfect one on the levels of the half of the atoms that lie furthest from the defect. The atoms described are any hydroxyl's O, the nearest metal to any H on metal and, where electrons are trapped, the nearby metal or pair of metals whose spheres gain most s electrons in r²SCAN. Beside an H, those must also match the metals that hold the electrons in our DFT code. If that leaves no O or no metal, the most changed one is added, which is that within 4 Å whose 1s level the defect moves most, up or down. In, Ga and Zn count as bonded to O within 2.65, 2.35 and 2.5 Å, and to H within 2.45, 2.2 and 2.25, and H to O within 1.3.", "film's_making": "The film is modelled by 7 cubic, periodic and stoichiometric cells of 180 atoms, with no surface and no hydrogen of their own. A learned potential cooled each from a melt, at 30 K/ps from 1,900 to 700 K, at no pressure. Most compositions were cooled more slowly, but those like this one then tend to crystallise. 5 more of this film's cells were dropped for beginning to crystallise. r²SCAN relaxed the cells to zero pressure, though a cube keeps a shear stress of about 1 GPa, and aged them: it put a vacancy (neutral, and +2) or a proton at each O, or a hydride beside each metal atom, relaxed, undid that and relaxed again, and kept any form that was over 0.04 eV lower with no O–O or metal–metal bond. A wider search can still find lower ones. A sputtered or ALD film isn't made so, and its structure may differ.", "known_errors": "An initial-state shift can have the wrong sign beside a defect: in our first 450 or so defects, r²SCAN's hole added 0.4 to 1.0 eV at a hydroxyl, and took 0.3 to 1.0 eV from a metal with trapped electrons, 0.2 ± 0.1 from a hydride's metal and 0.1 ± 0.2 from an O beside a vacancy. Beside a charged defect that was alone, with no free carriers, the shifts would be roughly 0.2 eV higher for each positive charge and lower for each negative one, which can be 100% of them, and that isn't added. The few drawn atoms leave the zero of the shifts with a hole unsure by about 0.04 eV, or 8% of a shift of 0.5 eV. In five defects' cells, a cutoff of 600 eV or four k-points moved r²SCAN's shifts by at most 0.01 eV, or 2% of their mean size. Between gases, such shifts were within about 5% of those of PySCF with all electrons, though each metal had only two or three gases. No larger cell was tried, and no second code has repeated a film.", "lab_check": "Against hydroxyls' measured O 1s shifts in eight crystalline hydroxides and oxyhydroxides, r²SCAN's were 14% (0.16 eV) off on average, mostly too small, which passes our bar of 25%. LAK's and HSE06's were 12% off. In amorphous InGaZnO₄, ZnGa₂O₄ and ZnAl₂O₄, seven separations of O 1s from a metal's line, less the same in that metal's own oxide, were 92% (0.23 eV) off in r²SCAN, which misses that bar, though the sources themselves scatter by 0.1 to 0.3 eV. The shifts of metal–metal bonds in GaSe and InSe had the right sign and were 33% too small, but are too few for a test. No shift at a vacancy or a hydride was checked.", "series": "XPS shifts: oxygen vacancies in amorphous In₂O₃", "cell": {"name": "cell 1, site 115", "atoms_with_no_defect": "In72 O108", "side_Å": 13.46, "film's_density_g/cm³": 6.77}, "charge": "+2", "metals_about_the_vacant_site_in_the_perfect_film": "In3", "atoms_within_4_Å_of_the_defect_or_described_below,_by_their_numbers_in_this_cell,_xyz_in_Å": "the vacant site: 0.00 0.00 0.00; In 6: 1.54 1.36 0.64; O 157: 0.64 1.95 -1.16; O 173: 1.95 -0.55 1.64; In 37: -0.64 0.85 -2.41; In 50: 0.83 -2.37 1.04; O 91: -0.76 -3.13 -0.08; O 78: 0.21 2.95 1.31; O 106: -1.31 -0.98 -2.91; O 146: -0.51 -2.06 2.59; O 126: -2.20 1.98 -1.70; In 38: -1.42 1.85 2.50; O 129: 2.48 -2.37 -0.29; O 147: 0.13 0.98 3.42; O 138: 3.49 1.05 -0.13; O 166: -2.60 2.42 0.87; In 67: -1.06 3.50 -0.44", "about_this_form": ["The perfect film here is a lower form of the cell, to which the search for this defect led, though the drawn atoms are the first form's.", "The film doesn't go back once this defect is undone, so its changes include a lasting rearrangement."], "atoms": [{"line": "O 1s of atom 173", "is": "the most changed O within 4 Å", "neighbours_(and_how_many_O_each_metal_has)": "In at 2.16 Å (5 O), In at 2.20 Å (5 O), In at 2.22 Å (5 O), In at 2.28 Å (6 O)", "from_the_defect_Å": 2.6, "in_the_perfect_film": "In at 2.08 Å (5 O), In at 2.20 Å (6 O), In at 2.29 Å (5 O), In at 2.33 Å (6 O)", "moved_from_there_Å": 0.82, "initial-state_shift_in_r²SCAN_eV": 0.97, "of_which_the_change_from_the_perfect_film_eV": 0.66, "shift_with_the_hole_eV": {"r²SCAN": 0.83, "LAK": 0.85, "HSE06": 0.88}}, {"line": "In 3d of atom 6", "is": "the most changed metal within 4 Å", "neighbours": "O at 2.09, 2.12, 2.14, 2.17 and 2.20 Å; nearest metal In at 3.09 Å", "from_the_defect_Å": 2.15, "in_the_perfect_film": "O at 2.07, 2.12, 2.15, 2.16 and 2.18 Å; nearest metal In at 3.19 Å", "moved_from_there_Å": 0.22, "initial-state_shift_in_r²SCAN_eV": 0.77, "of_which_the_change_from_the_perfect_film_eV": 0.41, "shift_with_the_hole_eV": {"r²SCAN": 0.7, "LAK": 0.71, "HSE06": 0.75}}], "other_atoms_within_4_Å": {"columns": "the atom (and its neighbours), its distance from the defect in Å, its initial-state shift in r²SCAN, and the change in that from the perfect film, in eV", "rows": ["O 157 (In4) 2.35 0.83 0.61", "In 37 (4 O, was 5 O) 2.64 0.38 0.31", "In 50 (5 O) 2.72 0.41 0.30", "O 91 (In3) 3.22 0.29 0.26", "O 78 (In4) 3.23 0.27 0.15", "O 106 (In3) 3.34 0.25 0.34", "O 146 (In3) 3.35 0.13 0.28", "O 126 (In4) 3.41 0.51 0.27", "In 38 (5 O) 3.42 0.31 0.11", "O 129 (In4) 3.44 0.69 0.31", "O 147 (In3) 3.56 -0.16 0.12", "O 138 (In4) 3.65 0.20 -0.15", "O 166 (In4) 3.65 0.68 0.11", "In 67 (7 O) 3.68 0.33 0.14"]}, "initial-state_shifts_in_r²SCAN_of_the_cell's_107_O": {"mean_change_from_the_perfect_film_of_the_11_within_4_Å_eV": 0.27, "greatest_eV": {"here": 0.97, "at_the_same_sites_in_the_perfect_film": 0.65}, "number_over_+0.8_eV": {"here": 3, "at_the_same_sites_in_the_perfect_film": 0}}, "rough_addition_to_the_shifts_beside_the_defect_if_it_were_alone,_with_no_background_or_free_carriers,_as_a_point_charge_in_the_film's_calculated_static_permittivity_eV": 0.31, "mean_seconds_for_one_hole_on_16_vCPUs,_with_the_last_two_starting_from_r²SCAN's_orbitals": {"the start in PBEsol": 280, "r²SCAN": 338, "LAK": 534, "HSE06": 2462}, "run_times": ["r²SCAN ground state, with core levels and field gradients, in VASP, 2 runs (179 to 180 atoms): 645 to 730 s each on 16 vCPUs (AMD EPYC).", "single points with a core hole in r²SCAN, then LAK, then HSE06, in VASP, 2 runs (179 atoms): 2,360 to 4,874 s each on 16 vCPUs (AMD EPYC).", "LAK ground state, with core levels and field gradients, in VASP (179 atoms): 821 s on 16 vCPUs (AMD EPYC).", "HSE06 ground state, with core levels and field gradients, in VASP (179 atoms): 4,063 s on 16 vCPUs (AMD EPYC)."]}